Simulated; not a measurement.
{"formula": "PtSnTe", "space_group": "Pca2_1", "property": "Seebeck coefficient against doping and temperature", "of": {"carriers": "holes"}, "method": {"name": "Boltzmann equation at a constant relaxation time, on r²SCAN's bands with spin–orbit coupling", "program": "The DFT code and BoltzTraP2 26.3.1", "known_error": "In our tests on six undoped semimetals at 300 K, it had the wrong sign in four, and missed the measured coefficients by 9 to 177 μV/K. In later tests with the DFT code on ScAs and WSi₂, whose bands overlap by over 1 eV, it had the right signs, and missed their small coefficients by up to 7 μV/K. In our tests on 18 doped crystals with gaps under 1 eV in r²SCAN, it missed 76 measured coefficients by 24 μV/K in the median, and nine in ten by under 100."}, "notes": ["BoltzTraP2 interpolated the bands from 497 k-points that symmetry leaves distinct, and misses further points near the edges by about 3 meV.", "Each mass is that of one parabolic band with as many holes and the same conductivity or Seebeck coefficient. Those are of the holes alone, and count the undoped crystal's own among them.", "The values without an axis are for grains of all orientations side by side.", "While one sign of carrier conducts, the coefficient depends on how the relaxation time changes with energy, and not on its length. The second set of values has scattering in proportion to the density of states, which in doped crystals missed measurements by more, nearly always falling short, and sometimes had the wrong sign.", "Doping only moves the Fermi level in the static crystal's bands, which is crude at 10²¹ per cm³. Phonon drag and polarons are left out, and whether the crystal can be so doped or so heated isn't calculated."], "caution": "Some of these results are doubtful; see the notes after them.", "structure": {"cell": {"a": 6.542, "b": 6.567, "c": 6.528}, "sites": [["Pt", "4a", 0.0043, 0.2452, 0], ["Sn", "4a", 0.1286, 0.1189, 0.37], ["Te", "4a", 0.1247, 0.6287, 0.1229]], "relaxed_in": "r²SCAN", "starting_structure": "a calculated one from the Materials Cloud three-dimensional crystals database, as copied in the data set Massive Atomic Diversity"}, "values": {"net_doping_per_cm3": [1e+18, 1e+19, 1e+20, 1e+21], "seebeck_coefficient_microvolt_per_K": {"300 K": [126, 220, 149, 60], "600 K": [89, 122, 215, 100], "900 K": [48, 61, 154, 126]}, "seebeck_coefficient_with_scattering_by_density_of_states_microvolt_per_K": {"300 K": [22, 105, 50, 28], "600 K": [-51, -35, 59, 49], "900 K": [-61, -57, -14, 61]}, "seebeck_coefficient_by_axis_microvolt_per_K": {"a": {"300 K": [49, 180, 142, 62], "600 K": [26, 59, 197, 103], "900 K": [10, 22, 121, 128]}, "b": {"300 K": [254, 260, 146, 56], "600 K": [197, 217, 226, 93], "900 K": [123, 134, 196, 118]}, "c": {"300 K": [65, 206, 165, 62], "600 K": [50, 87, 218, 107], "900 K": [16, 29, 137, 134]}}, "conductivity_over_relaxation_time_1e18_per_ohm_m_s": {"300 K": [0.77, 1.2, 8.5, 60], "600 K": [3.6, 3.8, 8.0, 55], "900 K": [8.4, 8.5, 10, 49]}, "conductivity_over_relaxation_time_by_axis_1e18_per_ohm_m_s": {"a": {"300 K": [0.91, 1.3, 7.7, 56], "600 K": [4.2, 4.2, 7.5, 50], "900 K": [9.4, 9.4, 11, 46]}, "b": {"300 K": [0.81, 1.6, 12, 76], "600 K": [3.6, 4.0, 10, 68], "900 K": [8.2, 8.4, 12, 60]}, "c": {"300 K": [0.59, 0.84, 6.1, 49], "600 K": [3.1, 3.2, 6.2, 46], "900 K": [7.7, 7.7, 9.0, 42]}}, "undoped_seebeck_coefficient_microvolt_per_K": {"300 K": 105, "600 K": 85, "900 K": 47}, "undoped_seebeck_coefficient_with_scattering_by_density_of_states_microvolt_per_K": {"300 K": 7, "600 K": -52, "900 K": -62}, "undoped_seebeck_coefficient_by_axis_microvolt_per_K": {"a": {"300 K": 27, "600 K": 22, "900 K": 9}, "b": {"300 K": 247, "600 K": 194, "900 K": 121}, "c": {"300 K": 41, "600 K": 46, "900 K": 14}}, "undoped_conductivity_over_relaxation_time_1e18_per_ohm_m_s": {"300 K": 0.74, "600 K": 3.6, "900 K": 8.4}, "undoped_conductivity_over_relaxation_time_by_axis_1e18_per_ohm_m_s": {"a": {"300 K": 0.89, "600 K": 4.2, "900 K": 9.4}, "b": {"300 K": 0.75, "600 K": 3.5, "900 K": 8.2}, "c": {"300 K": 0.58, "600 K": 3.1, "900 K": 7.7}}, "undoped_carriers_of_each_sign_per_cm3": {"300 K": 4.7e+18, "600 K": 2.7e+19, "900 K": 7.1e+19}, "fermi_level_below_the_valence_band_top_eV": {"300 K": [-0.03, 0.0, 0.08, 0.22], "600 K": [-0.05, -0.04, 0.03, 0.2], "900 K": [-0.08, -0.07, -0.02, 0.18]}, "conductivity_mass_in_electron_masses": {"300 K": [0.29, 0.3, 0.33, 0.47], "600 K": [0.38, 0.38, 0.4, 0.51], "900 K": [0.47, 0.47, 0.48, 0.58]}, "seebeck_mass_in_electron_masses": {"300 K": [0.95, 0.98, 1.3, 2.0], "600 K": [1.5, 1.5, 1.6, 1.8], "900 K": [1.6, 1.6, 1.7, 1.6]}, "highest_power_factor_over_relaxation_time_1e10_W_per_m_K2_s": {"300 K": 27, "600 K": 63, "900 K": 81}, "doping_at_that_power_factor_per_cm3": {"300 K": 5e+20, "600 K": 5e+20, "900 K": 7e+20}, "seebeck_coefficient_at_that_power_factor_microvolt_per_K": {"300 K": 91, "600 K": 140, "900 K": 148}, "with_a_coefficient_of_at_least_100_microvolt_per_K": {"highest_power_factor_over_relaxation_time_1e10_W_per_m_K2_s": {"300 K": 27}, "doping_at_that_power_factor_per_cm3": {"300 K": 4e+20}, "seebeck_coefficient_at_that_power_factor_microvolt_per_K": {"300 K": 101}}, "gap_of_these_bands_eV": 0.05}, "ground_state": {"method": "r²SCAN", "program": "dft", "energy_above_hull_meV_per_atom": 0, "magnetic_order": "none"}, "notes_on_the_results": {"notes": ["The undoped crystal's own electrons and holes change the coefficient by 10 μV/K or more up to 10¹⁹ per cm³ at 300 K, up to 10²⁰ at 600 K and up to 10²⁰ at 900 K, and the second set's often at heavier doping and lower temperature too. Those values hang on the gap, and on giving electrons and holes the same relaxation time. r²SCAN usually makes a gap too narrow. HSE06 gives these bands a gap of 0.17 eV.", "The bands have a gap of 0.05 eV, against a gap of 0.06 eV without spin–orbit coupling. A narrow gap or an overlap can change much with the method, and these results with it.", "Within 0.3 eV of their top, the valence bands have maxima at a point near k = (0.33, 0.32, 0) (4 valleys, in one spin–orbit branch), at a point near k = (0, 0.25, 0) (2 valleys, in one spin–orbit branch), at a point near k = (0.22, 0, 0) (2 valleys, in one spin–orbit branch, 0.01 eV lower), at a point near k = (0, 0.33, 0.28) (4 valleys, in one spin–orbit branch, 0.07 eV lower) and further off at other points. Here k is in the reciprocal axes of the conventional cell. Valleys with a barrier of under 15 meV between them count as one. Where the coupling parts the spins, a valley that is named for a point may lie beside it.", "The undoped values hang on the gap, and the coefficient above all on the assumption that electrons and holes have the same relaxation time. At 600 and 900 K the two sets disagree even in its sign, so the bands alone don't settle it.", "The highest power factor is sought among the dopings of 10¹⁷ to 10²¹ per cm³ that give the coefficient the carriers' own sign, and leave the Fermi level within 0.5 eV of the gap. At 300 K its coefficient is under 100 μV/K in size, so the carriers' own conduction of heat would leave a poor thermoelectric.", "The remaining notes are on the crystal's structure and ground state.", "Without spin–orbit coupling, a narrow gap in r²SCAN of a compound of Sb, Te, Hg or Tl can be too wide as well as too narrow."]}, "run_times": {"this_property": ["r²SCAN+SOC single point with band energies, 5 runs (12 atoms, 96 k-points): from 38 s (bands at 35 k-points) to 1.7 min (bands at 130 k-points) on 16 vCPUs (AMD EPYC), summing to 7.1 min.", "BoltzTraP2, band interpolation and Boltzmann transport (12 atoms, 18 bands, 497 irreducible k-points): 15 s on 4 vCPUs (AMD EPYC).", "BoltzTraP2, band interpolation and search for valleys (12 atoms, 18 bands, 497 irreducible k-points): 10 s on 4 vCPUs (AMD EPYC).", "Together these used 1.9 vCPU-hours."]}}